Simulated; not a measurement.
{"formula": "La2Ir2In", "space_group": "Immm", "property": "relaxed structure and formation energy", "method": {"name": "r²SCAN", "program": "our DFT code", "known_error": "On alloys and other crystals with few anions or none in our tests, it missed measured formation enthalpies by 0.05 eV per atom and volumes by 1.5% on average. Its competing phases and elements may have used any of our builds. Put on one zero, their energies agreed within 0.13 meV per atom in nine of ten, but about one magnetic run in fifty ended in another state."}, "notes": ["A learned potential took the relaxation's first steps, and DFT finished it. No distortion of lower symmetry was looked for, except any that an order of spins or orbitals brings, so the crystal may be unstable against one.", "The values with spin–orbit coupling rest on a further run, with no atom moved. All the others leave it out. In our tests on six compounds, our DFT code and VASP differed by 0.01 eV per atom on average in the coupling's effect on the formation energy.", "The hull is built from a list of measured and predicted phases of these elements, in the same method. Most of those were relaxed by a learned potential and then loosely by DFT, which in a few left the potential's cell as it was.", "In our tests the cohesive energies of 22 transition metals missed by 0.4 eV per atom on average, and a compound carries its elements' errors in proportion.", "The states at the Fermi level are averaged over about 0.1 eV.", "The formation energy is relative to double hcp La, fcc Ir and tetragonal In."], "structure": {"cell": {"a": 4.462, "b": 6.036, "c": 8.811}, "sites": [["La", "4i", 0, 0, 0.2972], ["Ir", "4g", 0, 0.277, 0], ["In", "2b", 0, 0.5, 0.5]], "relaxed_in": "r²SCAN", "before_relaxation": {"source": "a calculated one from the Alexandria database", "space_group": "Immm", "cell": {"a": 4.494, "b": 6.058, "c": 8.788}, "sites": [["La", "4i", 0, 0, 0.2962], ["Ir", "4g", 0, 0.2772, 0], ["In", "2b", 0, 0.5, 0.5]]}}, "values": {"formation_energy_eV_per_atom": -0.743, "energy_above_hull_meV_per_atom": 42, "cohesive_energy_eV_per_atom": 5.64, "band_gap_eV": 0.0, "states_at_fermi_level_per_eV_per_atom": 0.69, "unenhanced_sommerfeld_coefficient_mJ_per_K2_per_mol_of_atoms": 1.63, "density_g_per_cm3": 10.87, "volume_Å3_per_atom": 23.73, "magnetic_order": "none", "formation_energy_with_spin_orbit_eV_per_atom": -0.732, "band_gap_with_spin_orbit_eV": 0.0, "states_at_fermi_level_with_spin_orbit_per_eV_per_atom": 0.77, "dimensions_of_bonding": 3, "is_polar": false, "nearest_neighbours_Å": {"Ir–Ir": 2.69, "Ir–In": 2.79, "La–Ir": 3.11}, "neighbours": {"La": "6 Ir (2 at 3.11 and 4 at 3.16 Å), 4 In (2 at 3.44 and 2 at 3.51 Å) and 5 La (1 at 3.57 and 4 at 3.84 Å)", "Ir": "1 Ir at 2.69 Å, 2 In at 2.79 Å and 6 La (2 at 3.11 and 4 at 3.16 Å)", "In": "4 Ir at 2.79 Å and 8 La (4 at 3.44 and 4 at 3.51 Å) [distorted icosahedron]"}, "lowest_mixture_of_other_formulas": [{"formula": "LaIrIn", "space_group": "Pnma", "share_of_atoms": 0.6, "formation_energy_eV_per_atom": -0.775, "structure_is_from": "Alexandria"}, {"formula": "LaIr", "space_group": "P6_3/mmc", "share_of_atoms": 0.4, "formation_energy_eV_per_atom": -0.8, "structure_is_from": "Alexandria"}], "energy_above_that_mixture_meV_per_atom": 42}, "notes_on_the_results": {"notes": ["Another structure of this formula, one from Alexandria in space group C2/c, lies 41 meV per atom below the crystal. That structure has a formation energy of −0.784 eV per atom and 23.9 Å³ per atom, and is listed with 10 atoms in its primitive cell. On its own mesh of k-points, that structure's gap is zero in r²SCAN.", "No lower state came from starting with parallel or opposed spins."]}, "run_times": {"relaxation_and_ground_state": ["The learned potential PET-MAD, first guess at the structure, which DFT may not use (5 atoms): 17 s on 4 vCPUs (AMD EPYC).", "Our DFT code, r²SCAN single point, 9 runs: from 10 s (5 atoms, 256 k-points, light settings) to 41 s (10 atoms, 128 k-points, spin-polarised, light settings) on 4 vCPUs (Intel Xeon), summing to 3.7 min.", "Our DFT code, r²SCAN single point, 2 runs (10 atoms, 128 k-points, spin-polarised, light settings): 6 to 7 s each on 16 vCPUs (AMD EPYC).", "Our DFT code, r²SCAN relaxation (5 atoms, 432 k-points, 7 steps): 51 s on 4 vCPUs (Intel Xeon).", "Our DFT code, r²SCAN single point with band energies (5 atoms, 576 k-points, bands at 300 k-points): 5 s on 16 vCPUs (AMD EPYC).", "Our DFT code, r²SCAN single point with density of states (5 atoms, 256 k-points, 2,048-point k-mesh for the density of states): 22 s on 4 vCPUs (Intel Xeon).", "Our DFT code, r²SCAN+SOC single point with density of states (5 atoms, 256 k-points, 2,048-point k-mesh for the density of states): 33 s on 16 vCPUs (Intel Xeon).", "Together these used 34 vCPU-minutes."]}}